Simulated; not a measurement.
{"formula": "Sr2PtCuN", "space_group": "P4/mmm", "property": "orbital make-up of the electronic states", "method": {"name": "r²SCAN, with Löwdin's projections of the states", "program": "our DFT code", "known_error": "In our tests on 61 crystals, our DFT code and VASP agreed within 0.05 eV on a centre and 1 point on a share nine times in ten, but another choice of orbitals often changes a share by 10 to 60% of itself, and typically moves a centre by 0.1 eV, or by 0.3 for an early metal's d and 0.7 for a metal's p."}, "notes": ["Our DFT code projects the states on free atoms' orbitals, made orthogonal by Löwdin's method, and our own script averages over energy, so counts and shares are approximate.", "A shell's centre is the mean energy of the middle 80% of its filled states, over all its element's atoms, and its marks are the means around their 10% and 90% points. Its count includes its share of the bonds, so a formally empty shell has one too.", "What a shell has below the lowest energy that is counted, as in the 2s bands of N, O and F, is left out, so its count can be short.", "Energies are from the Fermi level, and states are counted down to −12 eV. A shell may have gaps between its marks, so its centre is a mean and needn't be a level. Weight in a distant band can pull a mark far out, and the centre too.", "Densities of states are of both spins, and are converged to about 5%, except beside narrow peaks and in dips. Those at the Fermi level are averaged over about 0.1 eV, so beside a steep edge they take in its tail.", "The rest of the states lies in shells that aren't named, such as most elements' outer s, or in no orbital, as between the atoms. Most metals' empty p shells aren't projected on, so their neighbours' counts and shares take in part of that weight.", "The empty d shell of Sr is projected on for the shares, and not for the counts.", "The d shell of Sr is wide enough to take in part of the neighbours' states, so its weight at the Fermi level can be too high.", "These states are calculated without spin–orbit coupling, which would split Pt 5d."], "values": {"filled_shells": {"Pt 5d": {"electrons_per_atom": 9.6, "centre_eV": -2.23, "lower_mark_eV": -2.9, "upper_mark_eV": -1.6}, "Cu 3d": {"electrons_per_atom": 9.5, "centre_eV": -3.25, "lower_mark_eV": -4.5, "upper_mark_eV": -1.7}, "N 2p": {"electrons_per_atom": 4.7, "centre_eV": -2.95, "lower_mark_eV": -5.5, "upper_mark_eV": -0.6}}, "states_at_the_fermi_level_per_eV_per_atom": 0.21, "mean_states_per_eV_per_atom_in_ranges_from_the_fermi_level": {"−1.5 to 0 eV": 0.41, "−0.3 to 0 eV": 0.22, "0 to 0.3 eV": 0.16, "0 to 1.5 eV": 0.36}, "shares_at_the_fermi_level_percent": {"N 2p": 36, "Sr 4d": 27, "Cu 3d": 19, "Pt 5d": 1, "the rest": 17}, "states_at_the_fermi_level_per_eV_per_atom_of_its_element": {"Sr 4d": 0.14, "Pt 5d": 0.012, "Cu 3d": 0.2, "N 2p": 0.37}}, "structure": {"cell": {"a": 5.271, "c": 3.685}, "sites": [["Sr", "2e", 0, 0.5, 0.5], ["Pt", "1a", 0, 0, 0], ["Cu", "1c", 0.5, 0.5, 0], ["N", "1d", 0.5, 0.5, 0.5]], "relaxed_in": "r²SCAN", "starting_structure": "a calculated one from the Alexandria database"}, "ground_state": {"method": "r²SCAN", "program": "our DFT code", "energy_above_hull_meV_per_atom": 84, "magnetic_order": "none"}, "notes_on_the_results": {"notes": ["Within 1.5 eV of the Fermi level the density of states, per eV and atom and averaged over about 0.1 eV, is highest (0.70) at the lower end of that range. Within 1.5 eV of the Fermi level it is lowest (0.15) at +0.10 eV."]}, "run_times": {"this_property": ["Our DFT code, r²SCAN single point with density of states, 2 runs (5 atoms, 490 k-points, 3,042-point k-mesh for the density of states): 34 to 35 s each on 4 vCPUs (Intel Xeon).", "Of these, the runs added for the analysis of the shells (methods run: r²SCAN) used 2.3 vCPU-minutes.", "Of these, the runs added for the analysis of the Fermi level (methods run: r²SCAN) used 2.3 vCPU-minutes.", "A calculation may also rest on runs that weren't added for it."]}}